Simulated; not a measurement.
{"formula": "ZnSb", "space_group": "Pbca", "property": "surface energy and band edges", "of": {"face": "(1 0 0)", "termination": "Sb, with Zn at 0.65 Å beneath it as cut"}, "method": {"name": "r²SCAN on a slab, with HSE06 for the band edges that are marked so", "program": "dft", "known_error": "In our tests on ten faces, ionisation energies were on average 0.4 eV off in HSE06 and 0.8 in r²SCAN, and up to 1.1 and 1.7 too low (MgO), and seven faces' affinities 0.3 and 0.4 eV off on average, and up to 0.9 and 1.2; the surface energy is untested."}, "notes": ["The cut breaks 12.7 Zn–Sb (2.77 to 2.85 Å) bonds per nm², for the two new faces together.", "The slab is bare and stoichiometric. A learned potential (PET-OMat) chose its cut and starting positions, from which r²SCAN relaxed it, with its middle held. A reconstruction may have been missed.", "The values leave out spin–orbit coupling."], "caution": "The crystal's structure or ground state is in some doubt; see the notes after the results.", "values": {"surface_energy_J_per_m2": 0.43, "ionisation_energy_eV": 4.61, "electron_affinity_eV": 4.25, "ionisation_energy_hse06_eV": 4.74, "electron_affinity_hse06_eV": 4.12, "gap_at_face_eV": 0.36, "tensile_surface_stress_averaged_over_directions_N_per_m": 0.7, "outer_atoms_move_out_from_slab_middle_A": {"Sb": 0.33}}, "structure": {"cell": {"a": 6.218, "b": 7.732, "c": 8.136}, "sites": [["Zn", "8c", 0.0366, 0.1041, 0.1267], ["Sb", "8c", 0.1416, 0.5832, 0.8913]], "relaxed_in": "r²SCAN", "starting_structure": "a measured one from the Crystallography Open Database", "slab": {"atoms": 48, "thickness_A": 18.7, "surface_cell": {"a": 7.73, "b": 8.14, "gamma": 90.0}}}, "ground_state": {"method": "r²SCAN", "program": "dft", "energy_above_hull_meV_per_atom": 1, "magnetic_order": "none"}, "notes_on_the_results": {"notes": ["The remaining notes are on the crystal's structure and ground state.", "In r²SCAN, a gap as narrow as this crystal's is often half the real one, or less."]}, "run_times": {"this_property": ["The learned potential PET-OMat, first guess at the structure, which DFT may not use (16 atoms): 9 s on 4 vCPUs (AMD EPYC).", "The learned potential PET-OMat, screening and relaxations of candidate slabs, 4 runs: from 49 s (at most 128 atoms, 1 face) to 8.2 min (at most 128 atoms, 13 faces) on 16 vCPUs, summing to 13 min.", "r²SCAN relaxation in a fixed cell, 2 runs (32 atoms, 12 k-points, cell with vacuum): 3.0 min (5 steps) and 5.1 min (9 steps) on 4 vCPUs (Intel Xeon).", "r²SCAN single point, 5 runs: from 16 s (16 atoms, 100 k-points) to 65 s (32 atoms, 20 k-points, cell with vacuum) on 4 vCPUs, summing to 3.0 min.", "r²SCAN relaxation in a fixed cell, 4 runs (cell with vacuum): from 30 s (48 atoms, 12 k-points, 2 steps) to 71 s (48 atoms, 12 k-points, 7 steps) on 16 vCPUs (AMD EPYC), summing to 2.9 min.", "r²SCAN single point, 4 runs (cell with vacuum): from 23 s (32 atoms, 16 k-points) to 57 s (48 atoms, 20 k-points) on 16 vCPUs (AMD EPYC), summing to 2.6 min.", "r²SCAN single point, 3 runs (32 atoms, cell with vacuum): from 29 s to 38 s (both of those: 6 k-points) on 4 vCPUs (AMD EPYC), summing to 98 s.", "r²SCAN single point with band energies, 3 runs (48 atoms, bands at 16 k-points, cell with vacuum): from 59 s (16 k-points) to 78 s (20 k-points) on 16 vCPUs (AMD EPYC), summing to 3.6 min.", "r²SCAN single point with band energies (16 atoms, 54 k-points, bands at 1 k-point): 16 s on 4 vCPUs (AMD EPYC).", "HSE06 single point with band energies (16 atoms, 54 k-points, bands at 8 k-points): 79 s on 16 vCPUs (Intel Xeon).", "HSE06 single point, 3 runs (32 atoms, cell with vacuum): from 75 s (6 k-points) to 1.7 min (9 k-points) on 16 vCPUs (AMD EPYC), summing to 4.5 min.", "Together these used 8.4 vCPU-hours.", "These runs were for 3 cuts of its faces together."]}}